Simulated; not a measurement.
{"formula": "VSe", "space_group": "P6_3/mmc", "property": "dielectric response", "method": {"name": "r²SCAN finite displacements for the vibrations and the Born charges, by forces and Berry phases, and HSE06 perturbation theory for the electronic permittivity, at 0 K, in its magnetic order and averaged over that order's domains", "program": "dft", "known_error": "In our tests of this method on magnetic insulators in which HSE06 gave a value, most of them with a U, the electronic permittivity was typically 5% from the measured one (12 crystals, whose mean errors reached 10%), and the static one typically 7% (15, many measured at room temperature, whose mean errors reached 21%)."}, "notes": ["The indices and the reflectance, at normal incidence, hold well below the gap and above the vibrations, and the polarisability is by Clausius and Mossotti's relation. A single permittivity is a mean over directions, and the single index and the reflectance follow from the mean electronic permittivity. The principal indices are listed lowest first, and the birefringence is their spread.", "Tensors have x along a and y in the plane of a and b, and a Born tensor is that of the atom at its site's listed position, with a row for each direction of the field.", "The listed frequencies are harmonic, at Γ and transverse, with each degenerate set given once. Stability away from Γ wasn't calculated.", "The remaining notes are on the crystal's structure and ground state.", "A non-collinear magnetic order, of which none was calculated, may be lower.", "r²SCAN can choose the wrong magnetic order, or give one to a crystal that really has none."], "caution": "Some of these results are doubtful; see the notes after them.", "structure": {"cell": {"a": 3.75, "c": 6.048}, "sites": [["V", "2a", 0, 0, 0], ["Se", "2c", "1/3", "2/3", 0.25]], "relaxed_in": "r²SCAN", "starting_structure": "a measured one from the Crystallography Open Database"}, "values": {"static_permittivity": 10.1, "electronic_permittivity": 8.22, "ionic_permittivity": 1.85, "refractive_index": 2.87, "principal_refractive_indices": [2.819, 2.819, 2.962], "birefringence": 0.144, "reflectance_below_the_gap": 0.233, "electronic_polarisability_Å3_per_formula_unit": 6.21, "static_permittivity_tensor": [[8.94, 0, 0], [0, 8.94, 0], [0, 0, 12.3]], "electronic_permittivity_tensor": [[7.94, 0, 0], [0, 7.94, 0], [0, 0, 8.77]], "born_charges_e": [{"site": "V", "mean": 1.44, "tensor": [[1.24, 0, 0], [0, 1.24, 0], [0, 0, 1.85]]}, {"site": "Se", "mean": -1.44, "tensor": [[-1.24, 0, 0], [0, -1.24, 0], [0, 0, -1.85]]}], "infrared_active_frequencies_cm-1": [204, 258], "permittivity_that_each_adds": [1.19, 0.66], "other_optical_frequencies_cm-1": [173, 189, 192, 217], "highest_polar_longitudinal_frequency_cm-1": 274}, "ground_state": {"method": "r²SCAN", "program": "dft", "energy_above_hull_meV_per_atom": 0, "magnetic_order": "antiferromagnetic"}, "notes_on_the_results": {"notes": ["Perturbation theory here doesn't take r²SCAN with spin, so the electronic permittivity is HSE06's, on the same structure. The field's k-mesh was a little too coarse. So HSE06's response is corrected by half of the change that PBEsol+U shows from that mesh to a converged one, since HSE06's electronic permittivity changed by about that share in our tests. Uncorrected, the mean electronic permittivity is 8.14.", "Of the 1.85 that the ions add to the mean permittivity, 1.19 comes from the vibration at 204 cm⁻¹ (kinetic energy 61% V and 39% Se) and 0.66 from that at 258 cm⁻¹ (61% V and 39% Se). The polar vibrations' mean frequency, weighted by what each adds and taken over inverse squares, is 220 cm⁻¹.", "The lowest optical vibration's kinetic energy is 100% Se, and the highest one's 61% V and 39% Se.", "Where the gap without exact exchange is narrow or closed, as it is here, HSE06's electronic permittivity can be far off.", "Whether it has a gap depends on its magnetic state, since it is a metal in at least one other that was tried.", "The structure's symmetry forbids piezoelectricity.", "For comparison, the crystal was relaxed again and calculated wholly in PBEsol, with a U of 2.4 eV on V. Its volume there is the same. That gives a mean electronic permittivity of 9.96 and a static one of 11.6, with the lowest vibration at 169 cm⁻¹. That relaxation, and any run in PBEsol with phonons or Berry phases, count in this record's times, but not in its values.", "The remaining notes are on the crystal's structure and ground state.", "Its volume ends 11% larger than in the measured structure from which it began, which is beyond the usual error.", "In its magnetic order, a distortion strains the crystal by up to 0.9% and shifts atoms by up to 0.08 Å, which is averaged out in the structure that is given.", "Without a U, the gap in r²SCAN of a compound with moments on an open d shell can be several times too narrow."]}, "run_times": {"this_property": ["r²SCAN finite-difference Γ-point phonons with their ground state (16 atoms, 96 k-points, spin-polarised): 6.3 min on 16 vCPUs (AMD EPYC).", "r²SCAN single point with Berry-phase polarisation, 8 runs (16 atoms, 180 k-points, spin-polarised): 96 s to 5.6 min each on 16 vCPUs, summing to 30 min.", "HSE06 single point (16 atoms, 36 k-points, spin-polarised): 2.5 min on 16 vCPUs (AMD EPYC).", "HSE06 DFPT permittivity and Born charges with their ground state (16 atoms, 36 k-points, spin-polarised): 33 min on 32 vCPUs (AMD EPYC).", "PBEsol+U single point, 3 runs (16 atoms, spin-polarised): from 26 s (36 k-points) to 64 s (150 k-points) on 4 vCPUs, summing to 2.0 min.", "PBEsol+U single point with band energies, 8 runs (16 atoms, 150 k-points, spin-polarised): from 12 s (bands at 32 k-points) to 31 s (bands at 56 k-points) on 16 vCPUs, summing to 2.8 min.", "PBEsol+U DFPT permittivity and Born charges with their ground state (16 atoms, 36 k-points, spin-polarised): 2.8 min on 16 vCPUs (AMD EPYC).", "PBEsol+U DFPT permittivity and Born charges with their ground state (16 atoms, 54 k-points, 360-point k-mesh for the field's response in a reduced basis, spin-polarised): 6.6 min on 32 vCPUs (Intel Xeon).", "PBEsol+U relaxation (16 atoms, 36 k-points, spin-polarised, 4 steps): 2.3 min on 4 vCPUs (Intel Xeon).", "PBEsol+U DFPT Γ-point phonons, permittivity and Born charges with their ground state (16 atoms, 54 k-points, spin-polarised): 43 min on 16 vCPUs (AMD EPYC).", "Together these used 45 vCPU-hours."]}}